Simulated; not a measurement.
{"formula": "La3CoGa3Ge2", "space_group": "P-62m", "property": "Bader charges", "method": {"name": "r²SCAN, with Bader's analysis of the density", "program": "our DFT code", "known_error": "In our tests on over 100 crystals, our DFT code's and VASP's mean charges of an element differed by 0.01 e in the median, and by about 0.3 e at most, in perchlorates, where our DFT code's match a calculation with all the electrons."}, "notes": ["A Bader charge is not an oxidation state: in a salt it's usually smaller, and in an alloy it also counts how the atoms share the space.", "Our own script averages the atoms' charges, and gives any maximum of the density on a bond between two like atoms of a non-metal or metalloid to those atoms.", "Electrons between the atoms, as in an electride, count as an atom's unless the density has a maximum there.", "The remaining notes are on the crystal's structure and ground state.", "r²SCAN puts the magnetic metals Cr, Fe and Co too low in energy beside many of their compounds, so one that has been made can seem unstable, most of all where that element is among its competing phases.", "r²SCAN can give a metal moments that are too large, or that the real one lacks, and can choose the wrong order."], "values": {"mean_charges_e": {"La": 1.38, "Co": -0.62, "Ga": -0.29, "Ge": -1.31}, "mean_basin_volumes_Å3": {"La": 22.5, "Co": 16.9, "Ga": 20.3, "Ge": 26.9}}, "structure": {"cell": {"a": 7.287, "c": 4.333}, "sites": [["La", "3f", 0.3948, 0, 0], ["Co", "1a", 0, 0, 0], ["Ga", "3g", 0.7834, 0, 0.5], ["Ge", "2d", "1/3", "2/3", 0.5]], "relaxed_in": "r²SCAN", "starting_structure": "a calculated one from the Alexandria database"}, "ground_state": {"method": "r²SCAN", "program": "our DFT code", "energy_above_hull_meV_per_atom": 105, "magnetic_order": "ferromagnetic"}, "run_times": {"this_property": ["Our DFT code, r²SCAN single point with Bader charges (9 atoms, 588 k-points, spin-polarised): 2.6 min on 4 vCPUs (Intel Xeon)."]}}